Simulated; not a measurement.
{"formula": "FeH2Br5", "space_group": "P2_1/m", "property": "orbital make-up of the electronic states", "method": {"name": "r²SCAN+U+rVV10 (U = 2.5 eV on Fe), with Löwdin's projections of the states", "program": "our DFT code", "known_error": "In our tests on eleven compounds of Cr to Ni, VASP's U, which acts on other orbitals than our DFT code's, gave the d states 1 to 9 points more of the valence edge, in one made the lowest empty state another band's, and moved the d states' centre up by up to 0.4 eV and the anion's p down by up to 0.6 in the five where those were compared, while another choice of orbitals often changes a share by 10 to 60% of itself."}, "notes": ["Our DFT code projects the states on free atoms' orbitals, made orthogonal by Löwdin's method, and our own script averages over energy, so counts and shares are approximate.", "A shell's centre is the mean energy of the middle 80% of its filled states, over all its element's atoms, and its marks are the means around their 10% and 90% points. Its count includes its share of the bonds, so a formally empty shell has one too.", "Energies are from the valence-band top, and states are counted down to −12 eV, or −17 for Br 4p. A shell may have gaps between its marks, so its centre is a mean and needn't be a level. Weight in a distant band can pull a mark far out, and the centre too.", "The U lowers the filled states of the shell that it acts on and raises the empty ones, so these figures depend on its size.", "The shares of the highest filled and the lowest empty state are means over any states that are degenerate with them. Those within 0.3 eV can differ, since a flatter band nearby can outweigh that state.", "The rest of the states lies in shells that aren't named, such as most elements' outer s, or in no orbital, as between the atoms. Most metals' empty p shells aren't projected on, so their neighbours' counts and shares take in part of that weight.", "These states are calculated without spin–orbit coupling, which would split Br 4p.", "The remaining notes are on the crystal's structure and ground state.", "In our tests on five chlorides and bromides, the gap in r²SCAN with a U was up to 1.5 eV too narrow.", "r²SCAN+U+rVV10 can choose the wrong magnetic order, or give one to a crystal that really has none."], "caution": "The crystal's structure or ground state is in some doubt; see the notes after the results.", "structure": {"cell": {"a": 3.895, "b": 14.394, "c": 8.562, "beta": 103.79}, "sites": [["Fe", "2e", -0.1001, 0.25, 0.2816], ["H", "4f", 0.6014, 0.5904, 0.276], ["Br", "2e", 0.3068, 0.25, 0.1028], ["Br", "4f", 0.2809, 0.5757, 0.1562], ["Br", "4f", -0.0324, 0.1168, 0.4315]], "relaxed_in": "r²SCAN+U+rVV10 (U = 2.5 eV on Fe)", "starting_structure": "a calculated one from the Alexandria database"}, "values": {"filled_shells": {"Fe 3d": {"electrons_per_atom": 6.0, "centre_eV": -5.7, "lower_mark_eV": -6.4, "upper_mark_eV": -1.7}, "H 1s": {"electrons_per_atom": 0.5, "centre_eV": -4.52, "lower_mark_eV": -4.9, "upper_mark_eV": -4.0}, "Br 4p": {"electrons_per_atom": 5.4, "centre_eV": -1.64, "lower_mark_eV": -4.2, "upper_mark_eV": -0.4}}, "shares_within_0.3_eV_of_the_valence_band_top_percent": {"Br 4p": 98, "Fe 3d": 2}, "shares_within_0.3_eV_of_the_conduction_band_bottom_percent": {"Fe 3d": 78, "Br 4p": 19, "the rest": 2}, "shares_of_the_highest_filled_state_percent": {"Br 4p": 99, "Fe 3d": 1}, "shares_of_the_lowest_empty_state_percent": {"Fe 3d": 76, "Br 4p": 21, "the rest": 3}}, "ground_state": {"method": "r²SCAN+U+rVV10", "program": "our DFT code", "energy_above_hull_meV_per_atom": 71, "magnetic_order": "antiferromagnetic"}, "notes_on_the_results": {"notes": ["The remaining notes are on the crystal's structure and ground state.", "The crystal's relaxation moved far from the starting structure."]}, "run_times": {"this_property": ["Our DFT code, r²SCAN+U+rVV10 single point with density of states (32 atoms, 36 k-points, 224-point k-mesh for the density of states, spin-polarised): 3.8 min on 16 vCPUs (Intel Xeon)."]}}